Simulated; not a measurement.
{"formula": "FeF2", "space_group": "P4_2/mnm", "property": "band gap", "method": {"name": "HSE06, without phonons or spin–orbit coupling", "program": "dft", "known_error": "In our tests on 44 magnetic insulators of 3d metals, HSE06 missed the measured gap, mostly an edge of absorption, by 0.7 eV on average, and was usually too wide."}, "notes": ["Excitations within a partly filled d shell can absorb light far below this gap.", "The remaining notes are on the crystal's structure and ground state.", "r²SCAN+U can choose the wrong magnetic order, or give one to a crystal that really has none."], "caution": "The crystal's structure or ground state is in some doubt; see the notes after the results.", "values": {"band_gap_eV": 3.62, "gap_type": "indirect", "valence_top_at": "R", "conduction_bottom_at": "Γ", "least_direct_gap_eV": 3.81, "least_direct_gap_at": "Γ", "sizes_of_the_largest_moments_within_atomic_spheres_μB": {"Fe": 3.46}}, "measured": ["Measured: ordered moment 4.05 μB (rutile, powder, for Fe, neutron diffraction).", "Measured: ordered moment 4 μB (for Fe, 23 K)."], "structure": {"cell": {"a": 4.704, "c": 3.322}, "sites": [["Fe", "2a", 0, 0, 0], ["F", "4f", 0.3007, 0.3007, 0]], "relaxed_in": "r²SCAN+U (U = 2.5 eV on Fe)", "starting_structure": "a measured one from the Crystallography Open Database"}, "ground_state": {"method": "r²SCAN+U", "program": "dft", "energy_above_hull_meV_per_atom": 0, "band_gap_eV": 2.93, "magnetic_order": "antiferromagnetic"}, "notes_on_the_results": {"notes": ["The remaining notes are on the crystal's structure and ground state.", "Only estimates put some other structures of this formula higher, so one may still be lower. They rest partly on a stored DFT result in the DFT code's r²SCAN+U+rVV10, shifted by a fit to the scale of the DFT code's r²SCAN+U, and partly on a structure that a learned potential relaxed, and DFT didn't."]}, "run_times": {"this_property": ["HSE06 single point with band energies (6 atoms, 175 k-points, bands at 3 k-points, spin-polarised): 31 s on 16 vCPUs (AMD EPYC)."]}}